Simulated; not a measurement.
{"material": "amorphous Hf₅₄La₂₈Mg₁₈ oxide", "family": "amorphous high-κ oxides", "design": {"base": "Hf", "second": "La", "second_percent": 28, "third": "Mg", "third_percent": 18, "fourth": null, "fourth_percent": 0, "nitrogen": 0}, "nominal_atomic_percent": {"Hf": 20.15, "La": 10.45, "Mg": 6.72, "O": 62.69}, "method": "One cell of this glass, which learned potentials quenched from the melt and DFT then relaxed. One cell's values scatter about the glass's. Springs kept the hot anions from pairing. So fast a quench leaves more disorder than a real glass has, and the composition may really crystallise or unmix. VASP then calculated the cells in r²SCAN+rVV10 at one k-point, without spin. A cell counts as relaxed if no force is over 0.15 eV/Å. A learned potential proposes how the ions follow a strain or a field, and directions in which it slides are pinned. That can leave one cell's modulus a fifth too high. The moduli are Voigt's averages, an upper bound. Neighbours are counted within 1.32 times the cation's usual distance to its three nearest anions, and their means are over the cations. The mean bond length averages each kind of bond's median. The formation energy is from the elements' crystals and molecules, whose runs had their own cutoff and k-meshes, with no correction. The electrons' responses are plain r²SCAN's. The spectrum is of independent electrons on a finer mesh, with the empty bands raised by HSE06's shift. Tauc's line is fitted where α is 30,000 to 200,000 per cm, and no gap is given where it ends well below the cells' lowest transitions. The index is at 633 nm, from ε∞ in a finite field, with that spectrum's dispersion.", "check_against_measurements": {"summary": "Against measurements on dense films and bulk glasses of oxides and oxynitrides, this method's mean error, and its root-mean-square error in a change, were: density 1% low and 5% (45 cases); Young's modulus 18% low and 21% (29 cases); index 1% high and 3% (34 cases); dielectric constant κ 3% low and 37% (76 cases); Tauc gap 13% low and 23% (31 cases, and 1 with no value). Over amorphous materials of all sorts, they were 1% high and 2% for 50 bond lengths, and 1% high and 13% for 53 coordination numbers. No formation energy or thermal conductivity was compared.", "properties": {"density": {"bar": "met", "least_change_taken_as_resolved": "12%"}, "Young's modulus": {"bar": "missed, with an error in a change of 21% (23% among films), against a bar of 11% and 64% for predicting no change", "least_change_taken_as_resolved": "26%"}, "refractive index": {"bar": "missed, with an error in a change of 4.1% among films, against a bar of 3.5% and 19% for predicting no change", "least_change_taken_as_resolved": "7%"}, "dielectric constant κ": {"bar": "missed, with an error in a change of 37% (45% among films), against a bar of 15% and 90% for predicting no change", "least_change_taken_as_resolved": "57%"}, "Tauc gap": {"bar": "missed, with an error in a change of 23%, against a bar of 9% and 39% for predicting no change", "least_change_taken_as_resolved": "26%"}, "mean bond length": {"bar": "missed, with an error in a change of 2.7% among films, against a bar of 2% and 22% for predicting no change", "least_change_taken_as_resolved": "4%"}, "mean coordination number": {"bar": "missed, with an error in a change of 13% (15% among films), against a bar of 10% and 69% for predicting no change", "least_change_taken_as_resolved": "17%"}}}, "atoms_in_the_cell": {"Hf": 20, "La": 10, "Mg": 6, "O": 61}, "density_g_per_cm3": 7.819, "youngs_modulus_gpa": 120.605, "mean_coordination": 6.361, "mean_bond_length_angstrom": 2.223, "formation_energy_ev_per_atom": -3.662, "bulk_modulus_gpa": 128.237, "shear_modulus_gpa": 44.893, "failures": [], "structure_from_the_learned_potential": {"cubic_cell_side_angstrom": 10.912, "positions_angstrom": {"Hf": [[8.252, 1.852, 2.543], [5.826, 4.848, 3.568], [5.47, 1.967, 8.925], [6.151, 10.459, 0.628], [2.359, 3.554, 10.195], [9.168, 4.966, 3.43], [3.942, 7.325, 4.925], [0.518, 9.002, 8.59], [6.106, 1.691, 5.466], [2.752, 10.622, 10.718], [9.805, 2.048, 5.804], [6.204, 9.728, 4.03], [2.29, 5.219, 3.015], [9.775, 9.918, 3.548], [1.44, 8.398, 3.19], [8.028, 10.68, 8.272], [3.307, 10.817, 2.966], [9.858, 9.818, 0.356], [2.913, 6.78, 8.585], [4.056, 3.996, 6.316]], "La": [[7.708, 7.346, 9.676], [4.218, 7.313, 0.707], [0.029, 6.113, 0.405], [7.151, 4.184, 0.427], [4.678, 9.641, 8.131], [0.724, 5.291, 6.314], [10.027, 2.44, 9.49], [8.644, 7.801, 5.895], [7.861, 4.244, 7.529], [0.595, 2.457, 1.945]], "Mg": [[2.395, 2.191, 4.885], [5.708, 7.024, 7.113], [4.043, 2.55, 1.469], [2.148, 1.239, 7.601], [0.716, 10.474, 5.631], [7.589, 7.476, 2.116]], "O": [[4.247, 6.175, 3.168], [9.042, 0.203, 9.957], [9.072, 1.295, 7.555], [1.907, 6.877, 1.854], [8.093, 8.866, 3.683], [1.413, 2.656, 8.717], [6.905, 8.948, 7.984], [10.115, 8.121, 10.169], [4.29, 0.518, 1.248], [10.641, 8.754, 2.01], [6.439, 6.61, 0.674], [7.871, 9.17, 0.647], [7.562, 3.743, 2.949], [7.526, 6.46, 7.356], [2.566, 3.972, 1.502], [3.4, 8.927, 3.906], [5.684, 9.134, 2.255], [7.302, 0.596, 4.088], [6.241, 0.63, 7.171], [3.589, 2.016, 6.42], [10.123, 3.67, 7.08], [1.501, 10.236, 7.373], [9.176, 2.789, 1.009], [7.783, 2.746, 5.648], [2.465, 4.17, 4.859], [4.804, 0.25, 4.403], [4.926, 6.998, 9.001], [8.669, 5.243, 9.723], [7.232, 2.81, 9.411], [5.155, 3.258, 4.623], [2.115, 1.634, 0.29], [0.9, 7.098, 7.893], [9.684, 0.352, 2.025], [5.09, 5.687, 5.658], [7.356, 6.17, 3.731], [9.557, 9.287, 7.706], [9.751, 0.081, 5.183], [3.673, 7.747, 6.854], [2.747, 1.81, 3.069], [5.274, 4.059, 1.856], [0.7, 10.36, 10.257], [0.434, 3.884, 10.85], [2.484, 8.615, 9.477], [10.84, 8.579, 4.682], [2.529, 5.667, 10.212], [3.648, 0.616, 9.0], [0.304, 4.828, 2.862], [6.367, 0.203, 9.617], [0.89, 1.605, 5.901], [4.647, 9.408, 10.595], [6.8, 1.296, 1.352], [9.063, 6.079, 1.756], [5.632, 3.319, 7.379], [2.846, 5.007, 7.53], [5.836, 8.341, 5.401], [2.488, 9.524, 1.54], [4.402, 3.045, 10.237], [1.311, 10.493, 3.692], [9.823, 2.782, 3.833], [9.626, 5.78, 5.203], [1.98, 6.796, 4.527]]}}, "structure_relaxed_by_dft": {"cubic_cell_side_angstrom": 10.89, "positions_angstrom": {"Hf": [[8.221, 1.845, 2.561], [5.833, 4.849, 3.561], [5.461, 1.956, 8.907], [6.123, 10.448, 0.622], [2.363, 3.561, 10.182], [9.167, 4.94, 3.426], [3.945, 7.329, 4.914], [0.502, 8.98, 8.567], [6.046, 1.692, 5.469], [2.728, 10.59, 10.685], [9.774, 2.041, 5.795], [6.205, 9.722, 4.004], [2.305, 5.202, 3.012], [9.789, 9.914, 3.542], [1.436, 8.372, 3.185], [8.004, 10.657, 8.25], [3.295, 10.799, 2.945], [9.829, 9.8, 0.368], [2.892, 6.767, 8.568], [4.052, 3.998, 6.293]], "La": [[7.71, 7.336, 9.652], [4.225, 7.279, 0.694], [0.04, 6.11, 0.406], [7.172, 4.168, 0.432], [4.651, 9.621, 8.114], [0.735, 5.267, 6.295], [10.046, 2.403, 9.479], [8.603, 7.765, 5.845], [7.861, 4.221, 7.532], [0.588, 2.447, 1.943]], "Mg": [[2.392, 2.175, 4.879], [5.697, 7.017, 7.119], [4.064, 2.558, 1.475], [2.16, 1.241, 7.578], [0.709, 10.453, 5.631], [7.601, 7.456, 2.113]], "O": [[4.249, 6.172, 3.169], [9.006, 0.191, 9.936], [9.047, 1.298, 7.545], [1.911, 6.854, 1.855], [8.084, 8.869, 3.654], [1.428, 2.659, 8.69], [6.874, 8.923, 7.97], [10.08, 8.106, 10.138], [4.265, 0.524, 1.223], [10.617, 8.724, 2.0], [6.444, 6.609, 0.674], [7.841, 9.164, 0.65], [7.543, 3.736, 2.954], [7.508, 6.433, 7.343], [2.579, 3.964, 1.492], [3.358, 8.933, 3.924], [5.632, 9.136, 2.247], [7.284, 0.61, 4.075], [6.224, 0.611, 7.162], [3.623, 1.99, 6.384], [10.113, 3.657, 7.064], [1.51, 10.211, 7.362], [9.162, 2.788, 1.019], [7.758, 2.729, 5.632], [2.466, 4.155, 4.861], [4.792, 0.261, 4.383], [4.9, 6.982, 9.004], [8.673, 5.227, 9.702], [7.215, 2.798, 9.395], [5.132, 3.262, 4.584], [2.067, 1.618, 0.274], [0.895, 7.075, 7.875], [9.67, 0.361, 2.011], [5.085, 5.673, 5.648], [7.367, 6.172, 3.747], [9.528, 9.263, 7.668], [9.714, 0.077, 5.191], [3.665, 7.728, 6.847], [2.738, 1.812, 3.057], [5.269, 4.088, 1.84], [0.671, 10.345, 10.219], [0.439, 3.885, 10.827], [2.465, 8.605, 9.462], [10.828, 8.561, 4.683], [2.522, 5.67, 10.21], [3.633, 0.625, 8.984], [0.32, 4.809, 2.883], [6.349, 0.205, 9.599], [0.892, 1.595, 5.897], [4.627, 9.396, 10.565], [6.764, 1.31, 1.361], [9.047, 6.042, 1.743], [5.623, 3.284, 7.342], [2.854, 4.979, 7.543], [5.828, 8.33, 5.369], [2.467, 9.504, 1.536], [4.396, 3.037, 10.22], [1.27, 10.487, 3.663], [9.796, 2.777, 3.825], [9.612, 5.761, 5.203], [1.989, 6.771, 4.521]]}}, "run_times": ["melt and quench on the learned potential PET-MAD-S 1.6 (with VASP's single points, to correct its pressure), 6 runs (97 to 104 atoms): 7,491 to 9,339 s each on 4 vCPUs (AMD EPYC).", "r²SCAN+rVV10 relaxation in VASP, 6 runs (97 to 104 atoms): 344 to 1,194 s each on 16 vCPUs (AMD EPYC, Intel Xeon).", "r²SCAN response to a field in VASP, 4 runs (97 to 104 atoms): 2,449 to 3,075 s each on 16 vCPUs (AMD EPYC).", "r²SCAN+rVV10 force constants in VASP, 4 runs (97 to 104 atoms): 813 to 1,900 s each on 16 vCPUs (AMD EPYC, Intel Xeon).", "r²SCAN+rVV10 elastic constants in VASP, 6 runs (97 to 104 atoms): 991 to 3,153 s each on 16 vCPUs (AMD EPYC, Intel Xeon).", "HSE06 levels in VASP, 4 runs (97 to 104 atoms): 376 to 604 s each on 16 vCPUs (AMD EPYC).", "r²SCAN optical spectrum in VASP, 4 runs (97 to 104 atoms): 721 to 1,415 s each on 16 vCPUs (AMD EPYC, Intel Xeon)."]}